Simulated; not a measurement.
{"formula": "Ta5Al3", "space_group": "Cmmm", "property": "electric field gradients and quadrupole couplings", "method": {"name": "r²SCAN", "program": "dft", "known_error": "In our tests on 74 crystals, 83 quadrupole couplings of various elements lay typically 10% from the measured ones, and within 25% four times in five, though small ones can be far off."}, "notes": ["The gradients are for atoms at rest. Vzz is the tensor's principal value of largest size. A coupling is the size of eQVzz/h, for the isotope's tabulated quadrupole moment Q (Stone, IAEA, INDC(NDS)-0833, 2021). A site's number counts its element's sites in the structure's order.", "Spin–orbit coupling is left out, which can move the gradients at and beside Ta. In our tests it moved some heavy elements' by next to nothing, and Bi's in Bi₂Se₃ by over half."], "caution": "Some of these results are doubtful; see the notes after them.", "values": {"sites": {"Ta1": {"Vzz_1e21_V_per_m2": -26.8, "asymmetry": 0.81, "isotope": "181Ta", "quadrupole_coupling_size_MHz": 2053, "highest_NQR_line_MHz": 409}, "Ta2": {"Vzz_1e21_V_per_m2": -27.8, "asymmetry": 0.76, "isotope": "181Ta", "quadrupole_coupling_size_MHz": 2132, "highest_NQR_line_MHz": 428}, "Ta3": {"Vzz_1e21_V_per_m2": 9.56, "asymmetry": 0.4, "isotope": "181Ta", "quadrupole_coupling_size_MHz": 732, "highest_NQR_line_MHz": 154}, "Al1": {"Vzz_1e21_V_per_m2": -2.87, "asymmetry": 0.24, "Vzz_axis": "along a", "isotope": "27Al", "quadrupole_coupling_size_MHz": 10.2, "highest_NQR_line_MHz": 3.02}, "Al2": {"Vzz_1e21_V_per_m2": -1.42, "asymmetry": 0.26, "Vzz_axis": "along a", "isotope": "27Al", "quadrupole_coupling_size_MHz": 5.04, "highest_NQR_line_MHz": 1.49}}}, "structure": {"cell": {"a": 8.578, "b": 8.713, "c": 3.642}, "sites": [["Ta", "2a", 0, 0, 0], ["Ta", "4e", 0.25, 0.25, 0], ["Ta", "4h", 0.2565, 0, 0.5], ["Al", "2b", 0.5, 0, 0], ["Al", "4j", 0, 0.2486, 0.5]], "relaxed_in": "r²SCAN", "starting_structure": "a calculated one from the Alexandria database"}, "ground_state": {"method": "r²SCAN", "program": "dft", "energy_above_hull_meV_per_atom": 72, "magnetic_order": "none"}, "notes_on_the_results": {"notes": ["By Löwdin's projections, Al1's p orbital along the axis of Vzz holds 0.91 electrons, and the two across it 0.70 each on average; Al2's p orbital along the axis of Vzz holds 0.92 electrons, and the two across it 0.79 each on average. These counts move charge from anions to cations, so they compare only between sites with like neighbours, and to about 0.03 electron. In our tests such counts followed large changes of a gradient, but not always those of about 10%.", "At Ta1, Ta2 and Ta3, a coarser mesh of k-points may change the gradient by up to a quarter, or by 0.04 × 10²¹ V/m² where it is small.", "Where the asymmetry is near 1, Vzz's sign and axis say little.", "The remaining notes are on the crystal's structure and ground state.", "Another structure of this formula, one from Alexandria in space group I4/mcm, lies 28 meV per atom below the crystal."]}, "run_times": {"this_property": ["r²SCAN single point with electric field gradients, 2 runs (8 atoms): 10 s (1,440 k-points) and 12 s (2,940 k-points) on 16 vCPUs.", "r²SCAN single point (8 atoms, 640 k-points): 17 s on 4 vCPUs (Intel Xeon).", "Together these used 7.0 vCPU-minutes."]}}